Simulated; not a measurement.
{"formula": "Fe7(P6TeO24)(PO4)6", "space_group": "P1", "property": "magnetic ground state among collinear orders", "method": {"name": "r²SCAN+U (U = 2.5 eV on Fe)", "program": "dft", "known_error": "On oxides and halides with a U in our tests, it told rightly whether a magnet has a net moment or is an antiferromagnet in 158 of 184, missed measured ordered moments by 0.3 μB on average, and gave an order to 10 of 11 that really have none. Its competing phases and elements may have used any of our builds. Put on one zero, their energies agreed within 0.13 meV per atom in nine of ten, but about one magnetic run in fifty ended in another state."}, "notes": ["The moments are spins alone, and a site's is that within a sphere whose radius is about 0.4 of its atom's shortest bond.", "A label such as Fe1 counts that element's sites, in the structure's order.", "The values with spin–orbit coupling rest on a further run, with no atom moved and the spins started along c. All the others leave it out.", "In our tests on oxides, the gap in r²SCAN with a U missed measured ones by 0.5 eV on average, and was about as often too wide as too narrow."], "caution": "Some of these results are doubtful; see the notes after them.", "values": {"magnetic_order": "ferrimagnetic", "kind_of_order_is_decided_in_this_method": true, "net_moment_μB_per_formula_unit": 0.0, "site_moments_μB": {"Fe1": 4.01, "Fe2": -4.04, "Fe3": 3.94, "Fe4": -4.04, "Fe5": 3.76, "Fe6": -4.0, "Fe7": 3.69, "O1": 0.36, "O2": -0.22, "O3": 0.06, "O4": -0.32, "O5": -0.31, "O6": -0.15, "O7": 0.07, "O9": 0.04, "O10": 0.05, "O11": 0.16, "O12": -0.15, "O14": -0.12, "O15": -0.08, "O16": -0.12, "O18": 0.15, "O19": 0.33, "O20": -0.16, "O21": 0.04, "O22": -0.19, "O27": -0.19, "O28": 0.21, "O30": -0.2, "O31": -0.08, "O32": -0.21, "O34": -0.07, "O35": -0.15, "O36": -0.1, "O37": -0.1, "O38": -0.29, "O40": -0.27, "O41": 0.06, "O42": -0.16, "O43": -0.03, "O44": -0.39, "O45": -0.16, "O46": -0.07, "O47": -0.05, "O48": -0.11}, "with_spin_orbit": {"sizes_of_spin_moments_μB": {"Fe": {"from": 3.69, "to": 4.04}, "O": {"from": 0.0, "to": 0.39}}}, "without_it_on_the_same_k_points": {"sizes_of_spin_moments_μB": {"Fe": {"from": 3.69, "to": 4.04}, "O": {"from": 0.0, "to": 0.39}}}, "list_of_orders": [{"order": "the ground state's order (spins opposed in all of the Fe1–Fe4 pairs at 4.70 Å, all of the Fe2–Fe3 pairs at 4.75 Å, all of the Fe5–Fe6 pairs at 4.78 Å, none of the Fe1–Fe7 pairs at 4.96 Å, none of the Fe3–Fe5 pairs at 4.97 Å and all of the Fe3–Fe4 pairs at 5.14 Å)", "energy_meV_per_magnetic_atom": -71}, {"order": "spins opposed in all of the Fe1–Fe4 pairs at 4.70 Å, all of the Fe2–Fe3 pairs at 4.75 Å, all of the Fe5–Fe6 pairs at 4.78 Å, all of the Fe1–Fe7 pairs at 4.96 Å, none of the Fe3–Fe5 pairs at 4.97 Å and all of the Fe3–Fe4 pairs at 5.14 Å", "energy_meV_per_magnetic_atom": -64}, {"order": "spins opposed in all of the Fe1–Fe4 pairs at 4.70 Å, all of the Fe2–Fe3 pairs at 4.75 Å, all of the Fe5–Fe6 pairs at 4.78 Å, all of the Fe1–Fe7 pairs at 4.96 Å, none of the Fe3–Fe5 pairs at 4.97 Å and none of the Fe3–Fe4 pairs at 5.14 Å", "energy_meV_per_magnetic_atom": -55}, {"order": "parallel spins", "energy_meV_per_magnetic_atom": 0}]}, "structure": {"cell": {"a": 8.573, "b": 8.376, "c": 11.848, "alpha": 91.03, "beta": 90.24, "gamma": 89.56}, "sites": [["Fe", "1a", 0, 0, 0], ["Fe", "1a", -0.0078, 0.5044, 0.2605], ["Fe", "1a", 0.4333, 0.4981, 0.5047], ["Fe", "1a", 0.4385, 0.9968, 0.7638], ["Fe", "1a", 0.4908, 1.0098, 0.2638], ["Fe", "1a", 0.9418, 1.006, 0.5025], ["Fe", "1a", 0.9363, 0.5023, 0.7712], ["P", "1a", 0.0721, 0.6345, 0.5352], ["P", "1a", 0.0751, 0.1494, 0.7374], ["P", "1a", 0.2171, 0.2141, 0.3918], ["P", "1a", 0.22, 0.7188, 0.8834], ["P", "1a", 0.3494, 0.6458, 0.2332], ["P", "1a", 0.3501, 0.1452, 0.0297], ["P", "1a", 0.5749, 0.8609, 0.5145], ["P", "1a", 0.5861, 0.3614, 0.7329], ["P", "1a", 0.7107, 0.2915, 0.3754], ["P", "1a", 0.7225, 0.7827, 0.8769], ["P", "1a", 0.8519, 0.3585, 0.0208], ["P", "1a", 0.847, 0.8627, 0.2297], ["Te", "1a", 0.4977, 0.5013, 0.9967], ["O", "1a", 0.0303, 0.0368, 0.8338], ["O", "1a", 0.0247, 0.6004, 0.4133], ["O", "1a", 0.0814, 0.3227, 0.7783], ["O", "1a", 0.038, 0.8082, 0.5697], ["O", "1a", 0.0966, 0.3148, 0.3288], ["O", "1a", 0.1462, 0.0686, 0.4452], ["O", "1a", 0.1559, 0.8205, 0.9799], ["O", "1a", 0.0976, 0.6524, 0.8022], ["O", "1a", 0.1774, 0.1303, 0.0508], ["O", "1a", 0.193, 0.5817, 0.1975], ["O", "1a", 0.2378, 0.088, 0.7054], ["O", "1a", 0.2505, 0.6236, 0.549], ["O", "1a", 0.2993, 0.5655, 0.9387], ["O", "1a", 0.3292, 0.1664, 0.2953], ["O", "1a", 0.2935, 0.3149, 0.4859], ["O", "1a", 0.3418, 0.8023, 0.815], ["O", "1a", 0.3865, 0.3277, 0.0592], ["O", "1a", 0.3481, 0.8231, 0.2598], ["O", "1a", 0.406, 0.55, 0.3349], ["O", "1a", 0.3969, 0.1076, 0.9096], ["O", "1a", 0.502, 0.4858, 0.6642], ["O", "1a", 0.4749, 0.8879, 0.6179], ["O", "1a", 0.4555, 0.0439, 0.1057], ["O", "1a", 0.4716, 0.6181, 0.135], ["O", "1a", 0.5101, 0.9718, 0.4228], ["O", "1a", 0.542, 0.387, 0.8612], ["O", "1a", 0.54, 0.1929, 0.7009], ["O", "1a", 0.5683, 0.6839, 0.4763], ["O", "1a", 0.5951, 0.6911, 0.9471], ["O", "1a", 0.6361, 0.1959, 0.2773], ["O", "1a", 0.5979, 0.3458, 0.4671], ["O", "1a", 0.6427, 0.923, 0.8213], ["O", "1a", 0.6818, 0.411, 0.0625], ["O", "1a", 0.6688, 0.8763, 0.2276], ["O", "1a", 0.7456, 0.8982, 0.5391], ["O", "1a", 0.7654, 0.3631, 0.7282], ["O", "1a", 0.7816, 0.676, 0.7789], ["O", "1a", 0.7822, 0.4347, 0.3173], ["O", "1a", 0.8436, 0.8361, 0.9611], ["O", "1a", 0.8324, 0.1893, 0.4341], ["O", "1a", 0.8497, 0.1862, -0.0204], ["O", "1a", 0.889, 0.6926, 0.1978], ["O", "1a", 0.8992, 0.478, 0.9313], ["O", "1a", 0.9072, 0.9049, 0.3494], ["O", "1a", 0.9552, 0.3798, 0.1233], ["O", "1a", 0.98, 0.5214, 0.6096], ["O", "1a", 0.9609, 0.1268, 0.641], ["O", "1a", 0.9314, 0.984, 0.1576]], "relaxed_in": "r²SCAN+U (U = 2.5 eV on Fe)", "starting_structure": "a calculated one from the Materials Project"}, "ground_state": {"method": "r²SCAN+U", "program": "dft", "energy_above_hull_meV_per_atom": 141}, "notes_on_the_results": {"notes": ["By their coarse meshes of k-points, the list's energies can be several meV off.", "The crystal's relaxation moved far from the starting structure.", "Spins are opposed in all of the Fe1–Fe4 pairs at 4.70 Å and in all of the Fe2–Fe3 pairs at 4.75 Å.", "This is the lowest state found from 65 collinear starts. The list's distances and energies, per Fe, are from rougher runs with fewer k-points, on one structure close to the final one. With the two compared states relaxed and with the full k-points, this state lies 31 meV per Fe below parallel spins. The list leaves out further states, from −50 up.", "The electrons with a U may settle in several states, and this is the lowest that a search found in this cell.", "The ground state's band edges weren't searched for again with spin–orbit coupling, so its gap with that may be too wide."]}}